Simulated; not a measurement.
{"formula": "Sr2Pd6SnB", "space_group": "R-3m", "property": "electric field gradients and quadrupole couplings", "method": {"name": "r²SCAN", "program": "our DFT code", "known_error": "In our tests on 74 crystals, 83 quadrupole couplings of various elements lay typically 10% from the measured ones, and within 25% four times in five, though small ones can be far off."}, "notes": ["The gradients are for atoms at rest. Vzz is the tensor's principal value of largest size. A coupling is the size of eQVzz/h, for the isotope's tabulated quadrupole moment Q (Stone, IAEA, INDC(NDS)-0833, 2021).", "Spin–orbit coupling is left out, which can move the gradients at and beside Sn. In our tests it moved some heavy elements' by next to nothing, and Bi's in Bi₂Se₃ by over half.", "The gradient at Pd is what is left of large parts that cancel. In our repeats of gradients over 0.3 × 10²¹ V/m² that passed our other checks, our DFT code's and VASP's sizes differed by over a quarter at 3 of 36 sites of Pd and 12 of 55 of Pt."], "caution": "Some of these results are doubtful; see the notes after them.", "values": {"sites": {"Sr": {"Vzz_1e21_V_per_m2": 2.05, "asymmetry": 0.0, "isotope": "87Sr", "quadrupole_coupling_size_MHz": 15.1, "highest_NQR_line_MHz": 2.52}, "Pd": {"Vzz_1e21_V_per_m2": -5.58, "asymmetry": 0.51, "isotope": "105Pd", "quadrupole_coupling_size_MHz": 89.0, "highest_NQR_line_MHz": 25.5}, "Sn": {"Vzz_1e21_V_per_m2": -22.8, "asymmetry": 0.0}, "B": {"Vzz_1e21_V_per_m2": 0.09, "asymmetry": 0.0, "Vzz_axis": "along c", "isotope": "11B", "quadrupole_coupling_size_MHz": 0.084, "highest_NQR_line_MHz": 0.042}}}, "structure": {"cell": {"a": 5.911, "c": 19.389}, "sites": [["Sr", "6c", 0, 0, 0.2749], ["Pd", "18h", 0.1595, 0.8405, 0.1097], ["Sn", "3a", 0, 0, 0], ["B", "3b", 0, 0, 0.5]], "relaxed_in": "r²SCAN", "starting_structure": "a calculated one from the Alexandria database"}, "ground_state": {"method": "r²SCAN", "program": "our DFT code", "energy_above_hull_meV_per_atom": 11, "magnetic_order": "none"}, "notes_on_the_results": {"notes": ["At B, a coarser mesh of k-points changes the gradient by 8%.", "By Löwdin's projections, B's p orbital along the axis of Vzz holds 0.86 electrons, and the two across it 0.85 each on average. These counts move charge from anions to cations, so they compare only between sites with like neighbours, and to about 0.03 electron. In our tests an imbalance of under 0.2 electron followed the gradient poorly.", "At Sr, Pd and Sn, a coarser mesh of k-points may change the gradient by up to a quarter, or by 0.04 × 10²¹ V/m² where it is small."]}, "run_times": {"this_property": ["Our DFT code, r²SCAN single point with electric field gradients, 2 runs (10 atoms): 12 s (11×11×11 k-mesh) and 16 s (1,960 k-points) on 16 vCPUs (AMD EPYC).", "Our DFT code, r²SCAN single point (10 atoms, 675 k-points): 35 s on 4 vCPUs (AMD EPYC).", "Together these used 9.8 vCPU-minutes."]}}